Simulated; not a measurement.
{"formula": "RbKPb2As2", "space_group": "P3m1", "property": "band gap", "method": {"name": "HSE06, without phonons or spin–orbit coupling, but for the values that name the coupling", "program": "dft", "known_error": "In our tests on 56 compounds of Tl, Pb or Bi, HSE06 without spin–orbit coupling missed the measured gap by 0.5 eV on average, and was usually too wide."}, "notes": ["HSE06's band edges were sought on its k-mesh, at points where the ground state's bands lie at or near their edges, and where its own levels pointed to a narrower gap. So a place that symmetry doesn't fix is usually taken from those bands, and is only rough.", "The change that spin–orbit coupling makes to the gap is from HSE06 made self-consistent with it.", "In our tests on 16 gaps under 4 eV, HSE06 with the coupling was 0.2 eV narrower than measured on average, and it can be 1 eV narrower in an ionic crystal.", "Coordinates of k are in the reciprocal axes of the conventional cell.", "The remaining notes are on the crystal's structure and ground state.", "The ground state's two gaps alone don't show whether spin–orbit coupling has inverted the bands."], "caution": "Some of these results are doubtful; see the notes after them.", "structure": {"cell": {"a": 4.286, "c": 12.649}, "sites": [["Rb", "1a", 0, 0, 0], ["K", "1b", "1/3", "2/3", 0.5006], ["Pb", "1c", "2/3", "1/3", 0.2283], ["Pb", "1c", "2/3", "1/3", 0.7143], ["As", "1a", 0, 0, 0.3354], ["As", "1b", "1/3", "2/3", 0.8209]], "relaxed_in": "r²SCAN+rVV10", "starting_structure": "a calculated one from the Open Quantum Materials Database"}, "values": {"band_gap_eV": 0.65, "gap_type": "indirect", "valence_top_at": "near k = (0.06, 0.04, 0)", "conduction_bottom_at": "Γ", "least_direct_gap_eV": 0.85, "least_direct_gap_at": "near k = (0.04, 0, 0)", "band_gap_with_spin_orbit_eV": 0.41, "least_direct_gap_with_spin_orbit_eV": 0.49}, "ground_state": {"method": "r²SCAN+rVV10", "program": "dft", "energy_above_hull_meV_per_atom": 0, "band_gap_eV": 0.56, "band_gap_with_spin_orbit_eV": 0.35, "magnetic_order": "none"}, "notes_on_the_results": {"notes": ["At their nearest, the two edges' k-points lie 0.15 Å⁻¹ apart.", "In so narrow a gap the coupling may have inverted the bands, which this calculation doesn't check."]}, "run_times": {"this_property": ["HSE06 single point with band energies, 2 runs (6 atoms): 22 s (72 k-points, bands at 3 k-points) and 23 s (144 k-points, bands at 4 k-points) on 16 vCPUs.", "HSE06+SOC single point with band energies (6 atoms, 72 k-points, bands at 4 k-points): 2.5 min on 16 vCPUs (AMD EPYC).", "Together these used 51 vCPU-minutes."]}}